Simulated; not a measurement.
{"formula": "CeNiC2", "space_group": "Amm2", "property": "relaxed structure and ground state", "method": {"name": "LDA", "program": "dft", "in_general": "The crystal is relaxed with density functional theory in a plane-wave PAW code, using LDA, the local density approximation, with spin. DFT starts from a learned potential's guess (PET-MAD or PET-OMat) where that lies near the starting structure, and from the starting structure too where the guess goes far. A few collinear magnetic orders are tried wherever a moment survives, and the relaxation keeps the starting symmetry unless such an order lowers it. All this is at 0 K, for perfectly ordered crystals, without zero-point energy, spin–orbit coupling, a Hubbard U or long-range dispersion forces.", "caveats": ["Its PAW files were made for PBE, and in tests two programs' LDA formation energies typically differed by 0.01 eV per atom, and by 0.02 in oxides."]}, "notes": ["Ce's 4f electrons are in the valence. Functionals often place such levels poorly, and we haven't tested LDA on them."], "structure": {"cell": {"a": 3.759, "b": 4.466, "c": 5.851}, "sites": [["Ce", "2a", 0, 0, 0], ["Ni", "2b", 0.5, 0, 0.398], ["C", "4e", 0.5, 0.1552, 0.7086]], "relaxed_in": "LDA", "starting_structure": "a calculated one from the Materials Project", "before_relaxation": {"space_group": "Amm2", "cell": {"a": 3.863, "b": 4.509, "c": 6.059}, "sites": [["Ce", "2a", 0, 0, 0], ["Ni", "2b", 0.5, 0, 0.3945], ["C", "4e", 0.5, 0.1526, 0.7037]]}}, "values": {"volume_Å3_per_atom": 12.28, "density_g_per_cm3": 7.53, "formation_energy_eV_per_atom": -0.251, "band_gap_eV": 0.0, "magnetic_order": "none"}, "notes_on_the_results": {"notes": ["Relaxed CeNiC₂: space group Amm2, 4 atoms in the primitive cell, 12.28 Å³ per atom, 7.53 g/cm³", "Neighbours: Ce has 8 C (4 at 2.63 and 4 at 2.72 Å) and 6 Ni (4 at 2.98 and 2 at 2.99 Å). Ni has 4 C (2 at 1.90 and 2 at 1.94 Å) and 6 Ce (4 at 2.98 and 2 at 2.99 Å). C has 1 C at 1.39 Å, 2 Ni at 1.90 and 1.94 Å and 4 Ce (2 at 2.63 and 2 at 2.72 Å). The shortest Ce–Ce distance is 3.68 Å and Ni–Ni 3.68 Å.", "Formation energy: −0.251 eV per atom, from fcc Ce (space group Fm-3m), ferromagnetic fcc Ni (space group Fm-3m) and graphite (space group P6_3/mmc).", "Magnetism: no moments. No lower state came from starting with parallel or opposed spins. The first, coarse run had moments, which died in the relaxation.", "Band gap (LDA): none, so it is a metal. The density of states at the Fermi level, averaged over about 0.1 eV, is 1.31 per eV per atom."]}, "run_times": {"this_calculation": ["LDA single point, 16 runs: from 3 s (4 atoms, 640 k-points, light settings) to 95 s (8 atoms, 300 k-points, spin-polarised, light settings) on 4 vCPUs (AMD EPYC), summing to 6.6 min.", "LDA relaxation, 2 runs (4 atoms, 800 k-points, spin-polarised, 7 steps): 2.0 min each on 4 vCPUs (AMD EPYC).", "LDA relaxation (4 atoms, 4,536 k-points, 5 steps): 33 s on 16 vCPUs (AMD EPYC).", "LDA single point with band energies (4 atoms, 972 k-points, bands at 662 k-points): 12 s on 4 vCPUs (AMD EPYC).", "Together these used 52 vCPU-minutes."]}}